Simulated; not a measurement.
{"formula": "RhSbS4", "space_group": "C2/m", "property": "spin–orbit splittings at the band edges", "method": {"name": "r²SCAN with spin–orbit coupling", "program": "dft", "known_error": "In our tests on 11 semiconductors with no atom heavier than tellurium, r²SCAN's split-off energies were typically 5% under the measured ones (in Carrier and Wei, arXiv:cond-mat/0403409), while its gaps are usually too narrow, and its spin splittings have had only one test against measurement (Sakano et al., arXiv:1205.3005)."}, "notes": ["The bands, and so the gap, were made self-consistent with spin–orbit coupling, with no atom moved.", "The crystal has an inversion, which with time reversal keeps every level twofold, so no band's spins are split.", "Coordinates of k are in the reciprocal axes of the conventional cell.", "The remaining notes are on the crystal's structure and ground state.", "The gap in r²SCAN+rVV10 is typically 20 to 30% too narrow, by our tests."], "structure": {"cell": {"a": 11.545, "b": 3.573, "c": 6.148, "beta": 100.78}, "sites": [["Rh", "2a", 0, 0, 0], ["Sb", "2d", 0, 0.5, 0.5], ["S", "4i", 0.1236, 0, 0.3546], ["S", "4i", 0.3873, 0, 0.1127]], "relaxed_in": "r²SCAN+rVV10", "starting_structure": "a calculated one from the Alexandria database"}, "values": {"r²SCAN_gap_without_the_coupling_eV": 1.31, "r²SCAN_gap_with_the_coupling_eV": 1.31, "valence_top_at": "near k = (0.02, 0.1, 0)", "conduction_bottom_at": "zone-boundary point k = (0.5, 0.5, −0.5)", "valence_spin_splitting_meV": 0, "valence_spin_splitting_coefficient_α_eV_Å": 0, "conduction_spin_splitting_meV": 0, "conduction_spin_splitting_coefficient_α_eV_Å": 0}, "ground_state": {"method": "r²SCAN+rVV10", "program": "dft", "energy_above_hull_meV_per_atom": 0, "magnetic_order": "none"}, "notes_on_the_results": {"notes": ["Without the coupling, neither edge is a threefold level that lies clear of the other bands, so no split-off energy is given."]}, "run_times": {"this_property": ["r²SCAN single point, 2 runs (6 atoms): 6 s (80 k-points) and 9 s (324 k-points) on 4 vCPUs (AMD EPYC).", "r²SCAN single point with band energies, 2 runs (6 atoms, 80 k-points): 6 s (bands at 42 k-points) and 10 s (bands at 142 k-points) on 4 vCPUs (AMD EPYC).", "r²SCAN+SOC single point with band energies (6 atoms, 80 k-points, with a search for the band edges over many further k-points): 9 s on 16 vCPUs (AMD EPYC).", "Together these used 4.5 vCPU-minutes."]}}